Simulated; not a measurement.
{"formula": "HfZr3O8", "space_group": "P-1", "property": "pair of antisites", "of": {"defect": "Hf and Zr on each other's sites", "charge": 0}, "method": {"name": "r²SCAN supercell, relaxed in a fixed cell", "program": "dft", "known_error": "It wasn't checked against measurement; in seven tests a larger cell changed it by up to 0.34 eV, and may change it by more where the two atoms aren't neighbours or leave their sites."}, "notes": ["Two nearby atoms of unlike elements, from among Hf and Zr, were exchanged in a supercell of 96 atoms that repeats every 10.6 Å, and all atoms were relaxed in the fixed cell.", "Only the neutral defect was calculated, though in a crystal with a gap a charged one may cost less.", "An element's sites are numbered in the order in which the structure lists them.", "The values leave out spin–orbit coupling.", "The remaining notes are on the crystal's structure and ground state.", "The gap in r²SCAN is typically 20 to 30% too narrow, by our tests."], "values": {"energy_to_exchange_two_nearby_atoms_eV": 0.0}, "structure": {"cell": {"a": 5.144, "b": 5.322, "c": 10.43, "alpha": 89.94, "beta": 89.92, "gamma": 80.59}, "sites": [["Hf", "2i", 0.2236, 0.2091, 0.2291], ["Zr", "2i", 0.2233, 0.2091, 0.7292], ["Zr", "2i", 0.2245, 0.7098, 0.021], ["Zr", "2i", 0.224, 0.7095, 0.5214], ["O", "2i", 0.0488, 0.9766, 0.8782], ["O", "2i", 0.0497, 0.4786, 0.8709], ["O", "2i", 0.052, 0.9795, 0.3781], ["O", "2i", 0.0527, 0.4774, 0.3706], ["O", "2i", 0.4295, 0.3435, 0.583], ["O", "2i", 0.4305, 0.3447, 0.0842], ["O", "2i", 0.4308, 0.8467, 0.1667], ["O", "2i", 0.4322, 0.8427, 0.6669]], "relaxed_in": "r²SCAN", "starting_structure": "an ordered model of a disordered alloy, made by putting other elements into a structure from the Materials Project or the Crystallography Open Database and relaxing it with the learned potential PET-OMat"}, "ground_state": {"method": "r²SCAN", "program": "dft", "energy_above_hull_meV_per_atom": 0, "magnetic_order": "none"}, "notes_on_the_results": {"notes": ["The cheapest pair is Hf–Zr1 (3.48 Å), whose exchange takes 0.00 eV.", "The mean distance to the atoms that were nearest to each site goes from 2.15 to 2.16 Å with Zr on Hf's site (7 O, which end at 2.05 to 2.26 Å) and from 2.16 to 2.15 Å with Hf on Zr1's site (7 O, which end at 2.04 to 2.25 Å).", "The crystal's gap in r²SCAN is 4.23 eV, and the swap leaves no level deep in it, and no free electrons or holes.", "A learned potential (PET-OMat) gave DFT its first guesses, and found no other low minimum by pushing the atoms around this pair, leaving aside any in which it goes back. Also relaxed: Hf–Zr2 (3.93 Å), at the same energy; Hf–Zr2 (3.43 Å), at the same energy; Hf–Zr2 (3.46 Å), at the same energy; Hf–Zr1 (3.34 Å), at the same energy; Hf–Zr1 (3.57 Å), at the same energy; Hf–Zr3 (3.93 Å), at the same energy; Hf–Zr3 (3.45 Å), at the same energy."]}, "run_times": {"this_property": ["The learned potential PET-OMat, relaxations of a supercell with an antisite pair (96 atoms, 8 defect positions): 52 s on 16 vCPUs (AMD EPYC).", "r²SCAN relaxation in a fixed cell, 9 runs (96 atoms, 8 k-points, 4 steps): 45 to 58 s each on 16 vCPUs (AMD EPYC), summing to 7.5 min.", "r²SCAN single point, 25 runs: from 10 s (24 atoms, 72 k-points) to 1.9 min (96 atoms, 8 k-points, spin-polarised) on 16 vCPUs (AMD EPYC), summing to 32 min.", "r²SCAN single point (24 atoms, 32 k-points): 20 s on 4 vCPUs (AMD EPYC).", "Together these used 11 vCPU-hours.", "Its runs, timed or not, include those on the perfect crystal."]}}